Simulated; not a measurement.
{"formula": "Y2Ru3Ir", "space_group": "R-3m", "property": "Bader charges", "method": {"name": "r²SCAN, with Bader's analysis of the density", "program": "our DFT code", "known_error": "In our tests on over 100 crystals, our DFT code's and VASP's mean charges of an element differed by 0.01 e in the median, and by about 0.3 e at most, in perchlorates, where our DFT code's match a calculation with all the electrons."}, "notes": ["A Bader charge is not an oxidation state: in a salt it's usually smaller, and in an alloy it also counts how the atoms share the space.", "Our own script averages the atoms' charges, and gives any maximum of the density on a bond between two like atoms of a non-metal or metalloid to those atoms.", "Electrons between the atoms, as in an electride, count as an atom's unless the density has a maximum there.", "The values leave out spin–orbit coupling."], "caution": "The crystal's structure or ground state is in some doubt; see the notes after the results.", "values": {"mean_charges_e": {"Y": 1.65, "Ru": -0.67, "Ir": -1.29}, "mean_basin_volumes_Å3": {"Y": 14.2, "Ru": 18.7, "Ir": 21.7}}, "structure": {"cell": {"a": 5.242, "c": 13.384}, "sites": [["Y", "6c", 0, 0, 0.3768], ["Ru", "9d", 0.5, 0, 0.5], ["Ir", "3a", 0, 0, 0]], "relaxed_in": "r²SCAN", "starting_structure": "a calculated one from the Alexandria database"}, "ground_state": {"method": "r²SCAN", "program": "our DFT code", "energy_above_hull_meV_per_atom": 22, "magnetic_order": "antiferromagnetic", "kind_of_order_is_decided_in_this_method": false}, "notes_on_the_results": {"notes": ["The remaining notes are on the crystal's structure and ground state.", "The crystal lies 22 meV per atom above another structure of this formula, one built by analogy with a form of Y₂IrAl₃, in space group P6_3/mmc.", "The magnetic order is undecided, since the lowest states are too close to rank with confidence. Only some starts reach its moments, and DFT often gives such a metal moments that the real one lacks, so this one's may not be real."]}, "run_times": {"this_property": ["Our DFT code, r²SCAN single point with Bader charges (12 atoms, 512 k-points, spin-polarised): 20 s on 16 vCPUs (AMD EPYC)."]}}